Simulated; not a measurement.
{"film": "amorphous In–Ga–Zn oxide (In:Ga:Zn = 1:1:2)", "defect": "an oxygen vacancy", "method": "Plane-wave PAW DFT in VASP 6.6.1, with the potentials In_d, Ga_d_GW, Zn, O and H, at 450 eV, in a periodic amorphous cell of about 72 metal atoms, made self-consistent at the one k-point (¼, ¼, ¼). Each run begins with a rough one in PBEsol, which in a charged cell gives a BRMIX warning, as it starts from neutral atoms. Every run is a single point at a structure that r²SCAN relaxed in our DFT code, in a cell that a learned potential had quenched. A defect's structure is a minimum from a search about one site. It needn't be the lowest there, nor its charge the stable one. The cell has one defect for about 100 O, and a uniform background cancels any charge. Its O are matched to the perfect film's by the least movement, which also names any vacant site, and a distance from the defect is from the nearest of that site and its H. The O K edge is the absorption of X-rays by one O's 1s electron, in the dipole approximation, as the mean of three polarisations. The cell is made self-consistent, without spin, with a whole 1s electron or half of one taken from that O and from the cell, in the meta-GGA r²SCAN or LAK. With that density held, the empty levels are found at four special k-points. A line's energy is its level, plus the cost in total energy of the whole hole in the same functional, plus one constant for each method, which puts crystalline ZnO's highest peak at 537.6 eV, the median of seven published spectra, which span 1.1 eV. Lines are Gaussians, 1 eV wide at half height, and there are no vibrations or excitations of a second electron. Everything is for 528 to 548 eV. The edge is where the cross-section first reaches 0.25 Mb, the mean energy is weighted by it, and a peak is a maximum that stands out by 3% of the highest. An initial-state shift is the depth of r²SCAN's 1s level with no hole, less the mean in the perfect cell. For that, the levels of the half of the atoms that lie furthest from the defect are aligned with the perfect cell's. The O is the hydroxyl's, or at a vacancy the one within 4 Å whose level the vacancy changes most, up or down. It's compared with the O at the same site of the perfect film. A film's spectrum would be the mean over all its O. In, Ga and Zn count as bonded to O within 2.65, 2.35 and 2.5 Å, and to H within 2.45, 2.2 and 2.25, and H to O within 1.3.", "film's_making": "The film is modelled by 8 cubic, periodic and stoichiometric cells of 162 atoms, with no surface and no hydrogen of their own. A learned potential cooled each from a melt, at 30 K/ps from 1,900 to 700 K, at no pressure. Most compositions were cooled more slowly, but those like this one then tend to crystallise. r²SCAN relaxed the cells to zero pressure, though a cube keeps a shear stress of about 1 GPa, and aged them: it put a vacancy (neutral, and +2) or a proton at each O, or a hydride beside each metal atom, relaxed, undid that and relaxed again, and kept any form that was over 0.04 eV lower with no O–O or metal–metal bond. A wider search can still find lower ones. A sputtered or ALD film isn't made so, and its structure may differ.", "known_errors": "At three sites in r²SCAN with a whole hole, a 3×3×3 mesh in place of the four k-points changed the cross-section by 1% on average, and moved the edge and peaks by at most 0.1 eV, though a faint peak can come or go. No larger cell was tried, and no second code has repeated a spectrum.", "lab_check": "Six measured peaks of crystalline β-Ga₂O₃, In₂O₃ and Mg(OH)₂ were compared with our nearest ones. On the scale that we had fixed beforehand, from the highest peaks of ZnO and MgO, r²SCAN's with a whole hole were 1.0 eV off on average, or 30% of the peaks' spacing, which misses our bar of 15%. That matched different peaks of MgO, so after seeing the spectra we set the scale here on ZnO alone. On it the miss is 0.5 eV (15%) with a whole hole in either functional, which is no fresh test. Half a hole does as well on the oxides, but gives no separate first peak in the hydroxide. The heights weren't checked, and we found no measured spectrum of a film like these or of a defect.", "series": "O K edges: oxygen vacancies in amorphous In–Ga–Zn oxide (In:Ga:Zn = 1:1:2)", "cell": {"name": "cell 2, site 103", "atoms_with_no_defect": "In18 Ga18 Zn36 O90", "side_Å": 12.79, "film's_density_g/cm³": 5.67}, "charge": "0", "metals_about_the_vacant_site_in_the_perfect_film": "InGaZn2", "atoms_within_4_Å_of_the_defect_or_described_below,_by_their_numbers_in_this_cell,_xyz_in_Å": "the vacant site: 0.00 0.00 0.00; Zn 53: -1.24 1.30 0.21; Ga 33: -1.02 -0.60 1.74; In 16: 1.80 1.67 -0.07; Zn 39: 0.85 -0.60 -2.39; O 140: -2.59 0.43 -0.98; Zn 52: 1.83 -1.42 1.76; O 85: 2.48 0.48 1.49; O 73: 2.28 0.54 -1.79; O 86: 0.21 2.83 0.94; O 98: 0.13 -1.80 2.54; O 88: 0.74 2.60 -1.66; O 82: 0.17 -2.33 -2.15; O 150: -2.38 -1.86 1.05; O 104: 2.13 -2.69 0.31; O 120: -2.01 3.02 -0.82; O 109: -1.76 0.22 3.27; Ga 22: 1.10 -3.44 -1.03; O 87: 0.30 0.62 -3.81; In 9: -3.72 -1.17 -0.47", "about_this_form": ["In r²SCAN this form's highest filled level lies 0.3 to 0.7 eV under the conduction edge. "], "O": "atom 73", "is": "the most changed O within 4 Å", "neighbours_(and_how_many_O_each_metal_has)": "Zn at 1.92 Å (4 O), Zn at 1.97 Å (6 O), In at 2.12 Å (5 O), Ga at 2.17 Å (6 O)", "from_the_defect_Å": 2.95, "in_the_perfect_film": "Zn at 1.92 Å (5 O), Ga at 2.06 Å (6 O), Zn at 2.08 Å (4 O), In at 2.12 Å (6 O)", "moved_from_there_Å": 0.05, "initial-state_shift_in_r²SCAN_eV": -0.26, "of_which_the_change_from_the_perfect_film_eV": 0.46, "absorption_in_the_perfect_film": {"cross-section_in_Mb_at_every_0.5_eV_from_528_eV": {"r²SCAN, whole hole": "0.00 0.00 0.00 0.00 0.01 0.02 0.05 0.11 0.20 0.33 0.49 0.66 0.86 1.01 1.10 1.03 0.84 0.77 0.70 0.75 0.92 0.87 0.70 0.62 0.60 0.62 0.55 0.42 0.34 0.31 0.30 0.31 0.32 0.33 0.34 0.38 0.41 0.45 0.43 0.37 0.34", "r²SCAN, half a hole": "0.00 0.00 0.00 0.01 0.03 0.05 0.09 0.15 0.23 0.33 0.46 0.62 0.76 0.85 1.04 1.11 1.01 0.92 0.84 0.92 1.01 1.01 0.95 0.87 0.86 0.83 0.71 0.58 0.48 0.40 0.37 0.39 0.39 0.38 0.41 0.44 0.48 0.50 0.46 0.40 0.38", "LAK, whole hole": "0.00 0.00 0.00 0.00 0.01 0.03 0.06 0.13 0.22 0.35 0.50 0.67 0.84 0.99 1.11 1.05 0.84 0.73 0.65 0.73 0.86 0.77 0.63 0.57 0.56 0.58 0.54 0.42 0.35 0.31 0.30 0.31 0.32 0.32 0.34 0.38 0.42 0.44 0.41 0.35 0.32"}, "peaks_in_eV_(and_Mb)": {"r²SCAN, whole hole": "535.1 (1.11), 538.1 (0.93), 546.6 (0.45)", "r²SCAN, half a hole": "535.3 (1.11), 538.2 (1.02), 546.3 (0.50)", "LAK, whole hole": "535.1 (1.12), 538.0 (0.86), 546.5 (0.44)"}, "edge_eV": {"r²SCAN, whole hole": 532.23, "r²SCAN, half a hole": 532.11, "LAK, whole hole": 532.15}, "mean_energy_eV": {"r²SCAN, whole hole": 538.69, "r²SCAN, half a hole": 538.95, "LAK, whole hole": 538.65}}, "absorption_with_the_defect": {"cross-section_in_Mb_at_every_0.5_eV_from_528_eV": {"r²SCAN, whole hole": "0.00 0.00 0.00 0.00 0.00 0.02 0.09 0.26 0.39 0.42 0.52 0.65 0.69 0.84 1.10 1.10 0.84 0.72 0.67 0.61 0.65 0.77 0.73 0.65 0.62 0.62 0.55 0.43 0.37 0.35 0.36 0.35 0.33 0.34 0.37 0.41 0.43 0.45 0.45 0.40 0.35", "r²SCAN, half a hole": "0.00 0.00 0.00 0.00 0.01 0.05 0.17 0.36 0.43 0.42 0.48 0.57 0.65 0.85 1.10 1.17 1.02 0.89 0.75 0.72 0.86 0.93 0.89 0.81 0.80 0.81 0.69 0.55 0.49 0.46 0.44 0.41 0.40 0.42 0.45 0.47 0.49 0.51 0.49 0.43 0.39", "LAK, whole hole": "0.00 0.00 0.00 0.00 0.00 0.03 0.13 0.29 0.38 0.42 0.54 0.63 0.65 0.85 1.12 1.07 0.82 0.69 0.64 0.57 0.62 0.73 0.67 0.59 0.57 0.57 0.52 0.42 0.37 0.36 0.36 0.35 0.33 0.34 0.37 0.40 0.43 0.45 0.44 0.38 0.33"}, "peaks_in_eV_(and_Mb)": {"r²SCAN, whole hole": "535.2 (1.15), 538.6 (0.78), 546.8 (0.46)", "r²SCAN, half a hole": "535.3 (1.18), 538.4 (0.93), 546.5 (0.51)", "LAK, whole hole": "535.2 (1.15), 538.6 (0.73), 546.6 (0.46)"}, "edge_eV": {"r²SCAN, whole hole": 531.49, "r²SCAN, half a hole": 531.2, "LAK, whole hole": 531.36}, "mean_energy_eV": {"r²SCAN, whole hole": 538.73, "r²SCAN, half a hole": 538.89, "LAK, whole hole": 538.67}}, "change_from_the_perfect_film_eV": {"edge": {"r²SCAN, whole hole": -0.74, "r²SCAN, half a hole": -0.91, "LAK, whole hole": -0.78}, "mean energy": {"r²SCAN, whole hole": 0.03, "r²SCAN, half a hole": -0.06, "LAK, whole hole": 0.03}}, "run_times": ["r²SCAN ground state, with core levels and field gradients, in VASP, 2 runs (161 to 162 atoms): 608 to 732 s each on 16 vCPUs (AMD EPYC).", "r²SCAN single point with a core hole, and its absorption at that density, in VASP, 2 runs (161 to 162 atoms): 1,710 to 1,898 s each on 16 vCPUs (AMD EPYC, Intel Xeon).", "r²SCAN single point with half a core hole, and its absorption at that density, in VASP, 2 runs (161 to 162 atoms): 1,877 to 1,909 s each on 16 vCPUs (AMD EPYC, Intel Xeon).", "LAK single point with a core hole, and its absorption at that density, in VASP, 2 runs (161 to 162 atoms): 2,251 to 2,501 s each on 16 vCPUs (AMD EPYC).", "LAK ground state, with core levels and field gradients, in VASP, 2 runs (161 to 162 atoms): 581 to 967 s each on 16 vCPUs (AMD EPYC, Intel Xeon)."]}